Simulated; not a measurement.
{"formula": "YZr3C2S2", "space_group": "P3m1", "property": "electric field gradients and quadrupole couplings", "method": {"name": "r²SCAN", "program": "dft", "known_error": "In our tests on 74 crystals, 83 quadrupole couplings of various elements lay typically 10% from the measured ones, and within 25% four times in five, though small ones can be far off."}, "notes": ["The gradients are for atoms at rest. Vzz is the tensor's principal value of largest size. A coupling is the size of eQVzz/h, for the isotope's tabulated quadrupole moment Q (Stone, IAEA, INDC(NDS)-0833, 2021). A site's number counts its element's sites in the structure's order."], "structure": {"cell": {"a": 3.48, "c": 12.427}, "sites": [["Y", "1a", 0, 0, 0], ["Zr", "1a", 0, 0, 0.3026], ["Zr", "1b", "1/3", "2/3", 0.498], ["Zr", "1b", "1/3", "2/3", 0.791], ["C", "1c", "2/3", "1/3", 0.4007], ["C", "1c", "2/3", "1/3", 0.884], ["S", "1a", 0, 0, 0.6438], ["S", "1b", "1/3", "2/3", 0.1598]], "relaxed_in": "r²SCAN", "starting_structure": "a calculated one from the Open Quantum Materials Database"}, "values": {"sites": {"Y": {"Vzz_1e21_V_per_m2": -1.56, "asymmetry": 0.0}, "Zr1": {"Vzz_1e21_V_per_m2": 0.04, "asymmetry": 0.0, "isotope": "91Zr", "quadrupole_coupling_size_MHz": 0.17, "highest_NQR_line_MHz": 0.051}, "Zr2": {"Vzz_1e21_V_per_m2": 0.81, "asymmetry": 0.0, "isotope": "91Zr", "quadrupole_coupling_size_MHz": 3.43, "highest_NQR_line_MHz": 1.03}, "Zr3": {"Vzz_1e21_V_per_m2": 1.37, "asymmetry": 0.0, "isotope": "91Zr", "quadrupole_coupling_size_MHz": 5.84, "highest_NQR_line_MHz": 1.75}, "C1": {"Vzz_1e21_V_per_m2": 0.33, "asymmetry": 0.0}, "C2": {"Vzz_1e21_V_per_m2": 0.52, "asymmetry": 0.0}, "S1": {"Vzz_1e21_V_per_m2": 1.91, "asymmetry": 0.0, "Vzz_axis": "along c", "isotope": "33S", "quadrupole_coupling_size_MHz": 3.2, "highest_NQR_line_MHz": 1.6}, "S2": {"Vzz_1e21_V_per_m2": 2.63, "asymmetry": 0.0, "Vzz_axis": "along c", "isotope": "33S", "quadrupole_coupling_size_MHz": 4.41, "highest_NQR_line_MHz": 2.2}}}, "ground_state": {"method": "r²SCAN", "program": "dft", "energy_above_hull_meV_per_atom": 82, "magnetic_order": "none"}, "notes_on_the_results": {"notes": ["By Löwdin's projections, S1's p orbital along the axis of Vzz holds 1.55 electrons, and the two across it 1.59 each on average; S2's p orbital along the axis of Vzz holds 1.55 electrons, and the two across it 1.60 each on average. These counts move charge from anions to cations, so they compare only between sites with like neighbours, and to about 0.03 electron. In our tests an imbalance of under 0.2 electron followed the gradient poorly.", "At Y, Zr1, Zr2, Zr3, C1 and C2, a coarser mesh of k-points may change the gradient by up to a quarter, or by 0.04 × 10²¹ V/m² where it is small."]}, "run_times": {"this_property": ["r²SCAN single point with electric field gradients, 2 runs (8 atoms): 13 s (1,620 k-points) and 17 s (3,703 k-points) on 16 vCPUs.", "r²SCAN single point (8 atoms, 784 k-points): 32 s on 4 vCPUs (Intel Xeon).", "Together these used 10 vCPU-minutes."]}}